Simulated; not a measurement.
{"formula": "TaW4Mo", "space_group": "P2_1/m", "property": "plasma frequency and Fermi velocity", "method": {"name": "r²SCAN", "program": "The DFT code and BoltzTraP2 26.3.1", "known_error": "In our tests on 28 metals, its plasma frequencies missed the measured ones by 13% in the median and were mostly too high, most of all in the magnets Fe and FeSn, at 1.7 and 2.6 times the measured."}, "notes": ["BoltzTraP2 interpolated the bands from 5880 irreducible k-points. The sums over the Fermi surface are at 300 K, without spin–orbit coupling. The plasma frequency is Drude's, unscreened. All electrons are taken to have one mean free path λ, which isn't calculated. Correlations that make electrons heavier are left out."], "values": {"plasma_frequency_eV": 6.36, "rms_fermi_velocity_1e5_m_per_s": 8.34, "resistivity_times_mean_free_path_1e-16_ohm_m2": 10.7, "lowest_plasma_frequency_eV": 6.15, "highest_plasma_frequency_eV": 6.47, "resistivity_times_mean_free_path_along_best_axis_1e-16_ohm_m2": 10.5, "resistivity_times_mean_free_path_along_worst_axis_1e-16_ohm_m2": 11.2}, "structure": {"cell": {"a": 5.51, "b": 4.506, "c": 7.804, "beta": 90}, "sites": [["Ta", "2e", 0.1675, 0.25, 0.0826], ["W", "2e", 0.3354, 0.25, 0.4194], ["W", "2e", 0.4995, 0.25, 0.7493], ["W", "2e", 0.8341, 0.25, 0.4165], ["W", "2e", 0.9981, 0.25, 0.7439], ["Mo", "2e", 0.6668, 0.25, 0.086]], "relaxed_in": "r²SCAN", "starting_structure": "a calculated one from the Alexandria database"}, "ground_state": {"method": "r²SCAN", "program": "dft", "energy_above_hull_meV_per_atom": 2, "magnetic_order": "none"}, "notes_on_the_results": {"notes": ["The plasma frequency is 6.47 eV along b, 6.46 at 6° from the normal to the ab plane and 6.15 at 6° from a, with a root mean square of 6.36. On their own k-mesh, these sums have 0.36 states per eV and atom at the Fermi level.", "The resistivity times λ is 11.2 × 10⁻¹⁶ Ω m² at 5° from a and 10.5 across that direction, with a harmonic mean of 10.7."]}, "run_times": {"this_property": ["r²SCAN single point with band energies, 15 runs (12 atoms, 224 k-points): from 13 s (bands at 108 k-points) to 40 s (bands at 980 k-points) on 16 vCPUs, summing to 7.2 min.", "BoltzTraP2, band interpolation and Boltzmann transport, 4 runs (12 atoms, 10 bands): from 8 s (108 irreducible k-points) to 38 s (2,134 irreducible k-points) on 4 vCPUs (AMD EPYC), summing to 77 s.", "BoltzTraP2, band interpolation and Boltzmann transport (12 atoms, 10 bands, 5,880 irreducible k-points): 98 s on 32 vCPUs (AMD EPYC).", "Together these used 2.9 vCPU-hours."]}}